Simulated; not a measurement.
{"formula": "K3Ni(CO3)(PO4)", "space_group": "Pmmn", "property": "lattice thermal conductivity", "of": {"temperature_K": 300}, "method": {"name": "the phonons' Boltzmann equation by relaxation times, with three-phonon and isotope scattering but none by spins, and wave-like tunnelling between branches, on forces from r²SCAN+U", "program": "The DFT code and phono3py 4.13, with our own scripts for the force constants", "known_error": "In our tests near 300 K, some in PBEsol, crystals that were too anharmonic for this method or had imaginary modes came out at 0.3 to 4 times the measured value."}, "notes": ["The crystal is taken as perfectly ordered, and any mixing of its elements on one kind of site, as in a solid solution, would usually lower the conductivity, and greatly if their masses differ widely.", "An element's sites are numbered in the order in which the structure lists them.", "Wavevectors q are in the reciprocal axes of the conventional cell.", "The remaining notes are on the crystal's structure and ground state.", "In our tests on oxides of divalent Mn or Ni, the gap in r²SCAN with a U was mostly too narrow, by up to 1.8 eV.", "r²SCAN+U can choose the wrong magnetic order, or give one to a crystal that really has none."], "caution": "Some of these results are doubtful; see the notes after them.", "structure": {"origin_choice": 2, "cell": {"a": 5.568, "b": 6.727, "c": 9.433}, "sites": [["K", "2a", 0.25, 0.25, 0.0685], ["K", "4e", 0.25, 0.5107, 0.7011], ["Ni", "2b", 0.25, 0.75, 0.3451], ["C", "2b", 0.25, 0.75, 0.0815], ["P", "2a", 0.25, 0.25, 0.4184], ["O", "2b", 0.25, 0.75, 0.9464], ["O", "4e", 0.25, 0.0645, 0.3217], ["O", "4f", 0.0229, 0.25, 0.5114], ["O", "4f", 0.552, 0.25, 0.8457]], "relaxed_in": "r²SCAN+U (U = 2.4 eV on Ni)", "starting_structure": "a calculated one from the Alexandria database"}, "values": {"conductivity_W_per_m_K": null}, "ground_state": {"method": "r²SCAN+U", "program": "dft", "energy_above_hull_meV_per_atom": 0, "magnetic_order": "antiferromagnetic"}, "notes_on_the_results": {"notes": ["The conductivity isn't settled, since the fitted force constants give imaginary phonons, among them one of 14i cm⁻¹ at q = (0, 0, 1/2) (in the Brillouin zone of Pmmn), moving the atoms mostly along b, with 34% of its kinetic energy on O (11% on O2 and 10% on O3), 34% on K (20% on K2 and 13% on K1), 22% on Ni and 10% on P, so the crystal may be unstable at 0 K in this method, though the error from the fit or the k-points can be as large in a soft mode.", "With the imaginary modes simply left out, phono3py gives 1.8 W/(m K) at 300 K, as a mean over directions, with principal values from 1.1 to 2.7. That is by relaxation times and tunnelling, and without four-phonon scattering. It may be far off, and counts as no value. In our test in DFT, five real crystals with modes of up to 110i cm⁻¹ came out at 0.3 to 1.9 times their measured conductivities.", "The forces are those of the antiferromagnetic state that was calculated, at 0 K. Its spins then have less symmetry than the crystal, so the fit averages the force constants over their domains, and misses the harmonic forces by 0.2%. Heat that the spins carry is left out, and so is their scattering of phonons. That scattering would lower the lattice's part, above all where the spins are disordered. In our test at 300 K, MnF₂, MnO and MnTe, and NiO and Fe₂O₃ with a U, came out at 0.7 to 1.4 times their measured conductivities, but Cr₂O₃ at 3.4 times.", "Its harmonic spectrum, by frozen waves, leaves it unsettled whether any mode is imaginary. The lowest came out at 10i cm⁻¹ at q = (0, 0, 1/3)."]}, "run_times": {"this_property": ["Drawing of randomly displaced supercells: 5 s on 4 vCPUs (AMD EPYC).", "r²SCAN+U single point, 32 runs (spin-polarised): from 31 s (260 atoms, 1 k-point) to 5.4 min (260 atoms, 4 k-points) on 16 vCPUs, summing to 60 min.", "PBEsol+U single point, 2 runs (52 atoms, spin-polarised): 10 s (16 k-points) and 47 s (60 k-points) on 16 vCPUs (Intel Xeon).", "PBEsol+U relaxation (52 atoms, 16 k-points, spin-polarised, 5 steps): 29 s on 16 vCPUs (Intel Xeon).", "PBEsol+U single point with band energies, 2 runs (52 atoms, 60 k-points, spin-polarised): 39 s (bands at 43 k-points) and 1.7 min (bands at 90 k-points) on 16 vCPUs.", "PBEsol+U DFPT permittivity and Born charges with their ground state (52 atoms, 16 k-points, further k-points of its own for the field's response, spin-polarised): 68 s on 16 vCPUs (AMD EPYC).", "phono3py, harmonic phonons, after a fit of force constants to given forces (26 atoms, 245 q-points): 82 s on 16 vCPUs (AMD EPYC).", "phono3py, phonon Boltzmann transport by relaxation times with three-phonon scattering, after a fit of force constants to given forces (26 atoms, 245 q-points): 3.3 min on 16 vCPUs (AMD EPYC).", "Together these used 19 vCPU-hours."]}}